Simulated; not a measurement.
{"formula": "LuOs2", "space_group": "P6_3/mmc", "property": "orbital make-up of the electronic states", "method": {"name": "r²SCAN, with Löwdin's projections of the states", "program": "our DFT code", "known_error": "In our tests on 61 crystals, our DFT code and VASP agreed within 0.05 eV on a centre and 1 point on a share nine times in ten, but another choice of orbitals often changes a share by 10 to 60% of itself, and typically moves a centre by 0.1 eV, or by 0.3 for an early metal's d and 0.7 for a metal's p."}, "notes": ["Our DFT code projects the states on free atoms' orbitals, made orthogonal by Löwdin's method, and our own script averages over energy, so counts and shares are approximate.", "A shell's centre is the mean energy of the middle 80% of its filled states, over all its element's atoms, and its marks are the means around their 10% and 90% points. Its count includes its share of the bonds, so a formally empty shell has one too.", "Energies are from the Fermi level, and states are counted down to −12 eV, or −17 for Lu 5d. A shell may have gaps between its marks, so its centre is a mean and needn't be a level. Weight in a distant band can pull a mark far out, and the centre too.", "Densities of states are of both spins, and are converged to about 5%, except beside narrow peaks and in dips. Those at the Fermi level are averaged over about 0.1 eV, so beside a steep edge they take in its tail.", "The rest of the states lies in shells that aren't named, such as most elements' outer s, or in no orbital, as between the atoms. Most metals' empty p shells aren't projected on, so their neighbours' counts and shares take in part of that weight.", "The d shell of Lu is wide enough to take in part of the neighbours' states, so its weight in the filled states and at the Fermi level can be too high.", "r²SCAN puts Lu's filled 4f levels too high, so their centre is too shallow.", "These states are calculated without spin–orbit coupling, which would split Lu 4f and Os 5d."], "values": {"filled_shells": {"Lu 5d": {"electrons_per_atom": 2.2, "centre_eV": -2.89, "lower_mark_eV": -5.7, "upper_mark_eV": -0.6}, "Lu 4f": {"electrons_per_atom": 14.0, "centre_eV": -4.35, "lower_mark_eV": -4.5, "upper_mark_eV": -4.2}, "Os 5d": {"electrons_per_atom": 6.9, "centre_eV": -3.2, "lower_mark_eV": -5.5, "upper_mark_eV": -0.7}}, "states_at_the_fermi_level_per_eV_per_atom": 0.96, "mean_states_per_eV_per_atom_in_ranges_from_the_fermi_level": {"−1.5 to 0 eV": 0.78, "−0.3 to 0 eV": 0.89, "0 to 0.3 eV": 0.85, "0 to 1.5 eV": 0.73}, "shares_at_the_fermi_level_percent": {"Os 5d": 79, "Lu 5d": 14, "the rest": 7}, "states_at_the_fermi_level_per_eV_per_atom_of_its_element": {"Lu 5d": 0.4, "Lu 4f": 0.009, "Os 5d": 1.13}}, "structure": {"cell": {"a": 5.25, "c": 8.688}, "sites": [["Lu", "4f", "1/3", "2/3", 0.0659], ["Os", "2a", 0, 0, 0], ["Os", "6h", 0.8271, 0.6542, 0.25]], "relaxed_in": "r²SCAN", "starting_structure": "a calculated one from the Materials Project"}, "ground_state": {"method": "r²SCAN", "program": "our DFT code", "energy_above_hull_meV_per_atom": 0, "magnetic_order": "none"}, "notes_on_the_results": {"notes": ["Within 1.5 eV of the Fermi level the density of states, per eV and atom and averaged over about 0.1 eV, is highest (1.49) at the upper end of that range. Within 1.5 eV of the Fermi level it is lowest (0.31) at +0.95 eV."]}, "run_times": {"this_property": ["Our DFT code, r²SCAN single point with density of states (12 atoms, 256 k-points, 1,800-point k-mesh for the density of states): 26 s on 16 vCPUs (AMD EPYC)."]}}